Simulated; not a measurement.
{"formula": "Sr3AgSbO6", "space_group": "R-3c", "property": "Seebeck coefficient against doping and temperature", "of": {"carriers": "electrons"}, "method": {"name": "Boltzmann equation at a constant relaxation time, on r²SCAN's bands with spin–orbit coupling", "program": "The DFT code and BoltzTraP2 26.3.1", "known_error": "In our only tests with gaps over 1 eV in r²SCAN, on three oxides and TiCoSb, whose gaps reach 2.2 eV, it fell short of all 14 measured coefficients, typically by a third."}, "notes": ["BoltzTraP2 interpolated the bands from 105 k-points that symmetry leaves distinct, and misses further points near the edges by about 1 meV.", "Each mass is that of one parabolic band with as many electrons and the same conductivity or Seebeck coefficient.", "The values without an axis are for grains of all orientations side by side.", "While one sign of carrier conducts, the coefficient depends on how the relaxation time changes with energy, and not on its length. The second set of values has scattering in proportion to the density of states, which in doped crystals missed measurements by more, nearly always falling short, and sometimes had the wrong sign.", "The highest power factor is sought among the dopings of 10¹⁷ to 10²¹ per cm³ that give the coefficient the carriers' own sign, and leave the Fermi level within 0.5 eV of the gap.", "Doping only moves the Fermi level in the static crystal's bands, which is crude at 10²¹ per cm³. Phonon drag and polarons are left out, and whether the crystal can be so doped or so heated isn't calculated.", "The remaining notes are on the crystal's structure and ground state.", "r²SCAN puts Cu's and Ag's filled d levels too high, so such a compound's gap is typically 0.8 to 1.5 eV too narrow, and can close."], "caution": "Some of these results are doubtful; see the notes after them.", "values": {"net_doping_per_cm3": [1e+18, 1e+19, 1e+20, 1e+21], "seebeck_coefficient_microvolt_per_K": {"300 K": [-372, -184, -55, null], "600 K": [-462, -268, -103, null], "900 K": [-516, -320, -142, null]}, "seebeck_coefficient_with_scattering_by_density_of_states_microvolt_per_K": {"300 K": [-322, -143, -33, null], "600 K": [-412, -220, -67, null], "900 K": [-464, -269, -98, null]}, "seebeck_coefficient_by_axis_microvolt_per_K": {"a": {"300 K": [-372, -184, -55, null], "600 K": [-462, -268, -103, null], "900 K": [-516, -320, -142, null]}, "c": {"300 K": [-372, -184, -55, null], "600 K": [-462, -268, -103, null], "900 K": [-516, -320, -142, null]}}, "conductivity_over_relaxation_time_1e18_per_ohm_m_s": {"300 K": [0.071, 0.71, 6.6, null], "600 K": [0.069, 0.69, 6.5, null], "900 K": [0.067, 0.66, 6.3, null]}, "conductivity_over_relaxation_time_by_axis_1e18_per_ohm_m_s": {"a": {"300 K": [0.067, 0.66, 6.2, null], "600 K": [0.064, 0.64, 6.0, null], "900 K": [0.062, 0.62, 5.9, null]}, "c": {"300 K": [0.081, 0.81, 7.5, null], "600 K": [0.078, 0.78, 7.4, null], "900 K": [0.076, 0.75, 7.2, null]}}, "fermi_level_above_the_conduction_band_bottom_eV": {"300 K": [-0.04, 0.03, 0.19, null], "600 K": [-0.15, -0.02, 0.18, null], "900 K": [-0.27, -0.09, 0.16, null]}, "conductivity_mass_in_electron_masses": {"300 K": [0.39, 0.4, 0.43, null], "600 K": [0.41, 0.41, 0.43, null], "900 K": [0.42, 0.43, 0.45, null]}, "seebeck_mass_in_electron_masses": {"300 K": [0.39, 0.39, 0.4, null], "600 K": [0.39, 0.39, 0.4, null], "900 K": [0.4, 0.4, 0.4, null]}, "highest_power_factor_over_relaxation_time_1e10_W_per_m_K2_s": {"300 K": 2.6, "600 K": 7.1, "900 K": 13}, "doping_at_that_power_factor_per_cm3": {"300 K": 2e+19, "600 K": 6e+19, "900 K": 1e+20}, "seebeck_coefficient_at_that_power_factor_microvolt_per_K": {"300 K": -130, "600 K": -135, "900 K": -137}, "gap_of_these_bands_eV": 2.42}, "structure": {"cell": {"a": 9.722, "c": 11.971}, "sites": [["Ag", "6a", 0, 0, 0.25], ["Sr", "18e", 0.348, 0, 0.25], ["Sb", "6b", 0, 0, 0], ["O", "36f", 0.0246, 0.1811, 0.4048]], "relaxed_in": "r²SCAN", "starting_structure": "a guess, made by putting other elements into another crystal's structure, and relaxing or resizing it with learned potentials"}, "ground_state": {"method": "r²SCAN", "program": "dft", "energy_above_hull_meV_per_atom": 0, "magnetic_order": "none"}, "notes_on_the_results": {"notes": ["The bands have a gap of 2.42 eV, against a gap of 2.47 eV without spin–orbit coupling.", "Within 0.3 eV of their bottom, the conduction bands have minima at Γ (one valley).", "A null Seebeck coefficient at one doping is where the Fermi level would lie over 0.5 eV beyond the gap, which wasn't calculated."]}, "run_times": {"this_property": ["r²SCAN+SOC single point with band energies, 3 runs (22 atoms, 32 k-points): from 27 s (bands at 23 k-points) to 64 s (bands at 100 k-points) on 16 vCPUs (Intel Xeon), summing to 2.0 min.", "BoltzTraP2, band interpolation and Boltzmann transport (22 atoms, 11 bands, 105 irreducible k-points): 5 s on 4 vCPUs (Intel Xeon).", "BoltzTraP2, band interpolation and search for valleys (22 atoms, 11 bands, 105 irreducible k-points): 2 s on 4 vCPUs (Intel Xeon).", "Together these used 32 vCPU-minutes."]}}